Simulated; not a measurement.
{"formula": "PtHg", "space_group": "P4/mmm", "property": "relaxed structure and ground state", "method": {"name": "HSEsol", "program": "dft", "in_general": "The crystal is relaxed with density functional theory in a plane-wave PAW code, using HSEsol, a hybrid of PBEsol with a quarter of exact exchange at short range, with spin. DFT starts from a learned potential's guess (PET-MAD or PET-OMat) where that lies near the starting structure, and from the starting structure too where the guess goes far. A few collinear magnetic orders are tried wherever a moment survives, and the relaxation keeps the starting symmetry unless such an order lowers it. All this is at 0 K, for perfectly ordered crystals, without zero-point energy, spin–orbit coupling, a Hubbard U or long-range dispersion forces. Here r²SCAN relaxes each crystal first and searches its magnetic orders. HSEsol then relaxes it again on a coarser k-mesh, and its energy is corrected to the usual mesh by the change that r²SCAN shows between the two. In HSE06, where we tested it, that leaves an error of about 2 meV per atom in an insulator, and up to 20 in a metal. Where both functionals give a crystal no moments and a gap of over 0.15 eV, and r²SCAN shows that the coarser mesh displaces its structure, that is corrected in the same way.", "caveats": ["HSEsol keeps HSE06's screening length, which HSE06's authors chose partly by its agreement with 13 solids' measured band gaps."]}, "notes": ["HSEsol began from r²SCAN's result, and ran on a coarser k-mesh. Its energy is corrected to the usual mesh by the change that r²SCAN shows between the two, which in a metal leaves it uncertain by 5 to 20 meV per atom."], "structure": {"cell": {"a": 2.97, "c": 3.854}, "sites": [["Pt", "1a", 0, 0, 0], ["Hg", "1d", 0.5, 0.5, 0.5]], "relaxed_in": "HSEsol", "starting_structure": "a measured one from the Crystallography Open Database", "before_relaxation": {"space_group": "P4/mmm", "cell": {"a": 2.971, "c": 3.825}, "sites": [["Pt", "1a", 0, 0, 0], ["Hg", "1d", 0.5, 0.5, 0.5]]}}, "values": {"volume_Å3_per_atom": 16.99, "density_g_per_cm3": 19.33, "formation_energy_eV_per_atom": -0.164, "band_gap_eV": 0.0, "magnetic_order": "none"}, "measured": ["Measured at an unlisted temperature: a = 2.971 Å and c = 3.825 Å (Monatshefte für Chemie 84, 692, 1953; COD 1523215). The relaxed volume is 0.7% larger."], "notes_on_the_results": {"notes": ["Relaxed PtHg: space group P4/mmm, 2 atoms in the primitive cell, 16.99 Å³ per atom, 19.33 g/cm³", "Neighbours: Pt has 8 Hg at 2.85 Å and 4 Pt at 2.97 Å [cuboctahedron]. Hg has 8 Pt at 2.85 Å and 4 Hg at 2.97 Å [cuboctahedron].", "Formation energy: −0.164 eV per atom, from fcc Pt (space group Fm-3m, ferromagnetic in the lowest state that our search found in HSEsol, unlike the real metal) and solid Hg (space group R-3m).", "Magnetism: no moments. No lower state with moments came from a search in r²SCAN, or from a start with high spins in HSEsol.", "r²SCAN had relaxed the crystal to 17.59 Å³ per atom.", "Band gap (HSEsol): none, so it is a metal."]}, "run_times": {"this_calculation": ["r²SCAN single point, 6 runs (2 atoms): from 3 s (256 k-points, spin-polarised) to 6 s (5,808 k-points) on 4 vCPUs, summing to 26 s.", "r²SCAN relaxation, 2 runs (2 atoms): 5 s (2,592 k-points, 5 steps) and 16 s (5,808 k-points, 7 steps) on 4 vCPUs.", "HSEsol single point, 3 runs (2 atoms, 1,372 k-points): from 30 s to 68 s (spin-polarised) on 16 vCPUs, summing to 2.8 min.", "HSEsol relaxation (2 atoms, 1,372 k-points, 5 steps): 1.8 min on 16 vCPUs (AMD EPYC).", "Together these used 76 vCPU-minutes."]}}